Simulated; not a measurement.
{"formula": "Na5UO5", "space_group": "C2/m", "property": "effective masses", "method": {"name": "r²SCAN+U without spin–orbit coupling or phonons, as the bare bands' conductivity masses, averaged over each edge's carriers at 300 K", "program": "The DFT code and BoltzTraP2 26.3.1"}, "notes": ["A carrier's mass is the harmonic mean over directions.", "The distance to the next band is the least at one k-point, among the states within 0.1 eV of the edge.", "The masses are averaged over magnetic domains.", "The moments are held in their order, which a real crystal may have lost at 300 K. Another order, even of nearly the same energy, can halve or double a heavy mass.", "Values are capped at 50 mₑ. A heavier mass is only rough, and the interpolation's noise can make it far too light.", "These masses can depend strongly on the U, and with the same U two codes differed by a quarter in one of our tests. Real carriers in such a crystal may hop as small polarons, which are left out.", "In reality an actinide's 5f bands are much changed by spin–orbit coupling and by correlation, which are left out, so the figures for any edge that is made of them are only a rough guide.", "The remaining notes are on the crystal's structure and ground state.", "The ground state's moments on uranium are the spins alone, without the orbital moments that spin–orbit coupling brings. The real moments on uranium, and their order, may be quite different, or they may vanish.", "In our tests on UO₂, CeO₂ and CeF₃, the gap in r²SCAN+U was about 1 to 3 eV too narrow (against the measured gaps in Chen and Kaltsoyannis, J. Phys. Chem. C 126, 11426, 2022; Lukens et al., Chemical Science, 2023; and Itoh et al., Journal of Luminescence, 2009).", "With spin–orbit coupling a gap in r²SCAN+U is usually too narrow, so it needn't be nearer the real one than the gap without.", "r²SCAN+U can choose the wrong magnetic order, or give one to a crystal that really has none."], "caution": "Some of these results are doubtful; see the notes after them.", "structure": {"cell": {"a": 10.987, "b": 4.58, "c": 6.575, "beta": 108.68}, "sites": [["Na", "2a", 0, 0, 0], ["Na", "4i", 0.298, 0, 0.167], ["Na", "4i", 0.3189, 0, 0.6436], ["U", "2c", 0, 0, 0.5], ["O", "2d", 0, 0.5, 0.5], ["O", "4i", 0.1386, 0, 0.3371], ["O", "4i", 0.1499, 0, 0.8045]], "relaxed_in": "r²SCAN+U (U = 1 eV on uranium)", "starting_structure": "a calculated one from the Alexandria database"}, "values": {"electron_mass_mₑ": 0.79, "electron_masses_by_direction_mₑ": {"along b": 0.71, "at 4° from c": 0.73, "at 4° from the normal to the bc plane": 0.99}, "electron_density_of_states_mass_mₑ": 0.78, "effective_density_of_conduction_states_at_300_K_per_cm3": 1.7e+19, "distance_to_the_next_conduction_band_of_its_spin_eV": 0.85, "hole_mass_mₑ": "over 50", "hole_masses_by_direction_mₑ": {"along [10−1]": "over 50", "across that direction": "over 50"}, "hole_density_of_states_mass_mₑ": 34, "effective_density_of_valence_states_at_300_K_per_cm3": 4.9e+21, "distance_to_the_next_valence_band_of_its_spin_eV": 1.25}, "ground_state": {"method": "r²SCAN+U", "program": "dft", "energy_above_hull_meV_per_atom": 0, "magnetic_order": "antiferromagnetic"}, "notes_on_the_results": {"notes": ["Holes: 980 mₑ along [10−1] and 2000 across that direction, with a harmonic mean of 1500. Their density-of-states mass, with all bands and valleys, is 33.9 mₑ. At the edge's own wavevector, the next band of its spin lies 1.31 eV lower. Among the states within 0.1 eV of the edge, that vertical distance falls to about 1.25 eV.", "The magnetic cell is twice as large as the crystal's primitive cell. That folds the bands, so the next band can be the same one, brought from another wavevector."], "on_the_method": {"known_error": "We have no test on magnets or on bands as narrow as its holes', whose masses depend strongly on the functional and the U, and whose real carriers often hop as small polarons."}}, "run_times": {"this_property": ["r²SCAN+U single point with band energies, 5 runs (22 atoms, 144 k-points, spin-polarised): from 48 s (bands at 88 k-points) to 3.3 min (bands at 320 k-points) on 16 vCPUs, summing to 11 min.", "BoltzTraP2, band interpolation and Boltzmann transport (22 atoms, 4 bands, 475 irreducible k-points): 10 s on 4 vCPUs (AMD EPYC).", "Together these used 2.8 vCPU-hours."]}}